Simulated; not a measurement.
{"title": "Selective deposition: the packing of a layer of Hacac [acetylacetone (enol)] on hydroxylated monoclinic ZrO₂(-111), with 4.5 bridging OH per nm²", "series": [{"series": "Selective deposition: a layer of Hacac [acetylacetone (enol)] on each surface", "what_changes": "the surface"}, {"series": "Selective deposition: a layer of each inhibitor on hydroxylated monoclinic ZrO₂(-111), with 4.5 bridging OH per nm²", "what_changes": "the inhibitor"}], "layer": "a layer of C₅H₇O₂ from Hacac, held by O–Zr bonds, in place of some of the face's OH", "equation": "Hacac + OH* → C₅H₇O₂* + H₂O", "notation": "A star marks what is bound to the surface.", "method": {"slab": "The slab was cut from the bulk crystal, with 3 trilayers, of which the lowest is held. Water was split on it, at places that were sought with the learned potential PET-MAD and ranked in r²SCAN+rVV10. Its back has the same ending, which is held too. For this record DFT relaxed all but the 45 held atoms of the slab's 126 (Zr₃₆H₁₂O₇₈), in a periodic cell of 11.97 by 12.18 Å at 114° (1.33 nm²) that is 30 Å high.", "dft": "Plane-wave PAW DFT, with a cutoff of 540 eV (around which the plane waves fade out), the Γ point alone, Gaussian smearing of 0.01 eV and a dipole correction. Each gas is one molecule in a box, at the same cutoff. Structures were converged on r²SCAN+rVV10's own forces, nearly always to 0.04 eV/Å, and to 0.1 unless a doubt says otherwise, by our optimiser, in which a learned potential only chooses the next point. Each energy is then a single point with a search for lower electronic states, magnetic ones included. The values in HSE06-D3(BJ), optB88-vdW, rev-vdW-DF2 and ωB97M-V are such single points on r²SCAN+rVV10's structures, and not those methods' own minima or saddles.", "form": "Its form is the product of a first reaction on the clean face: condensation of its O–H with the face's O–H group. Our rule on r²SCAN+rVV10's rates picked it as the likeliest to last, of the forms that were calculated.", "search": "Molecules were added one at a time, from 405 starts in all, which the potential PET-MAD (PET-MAD-S 1.6, learned from r²SCAN without spin), with D3(BJ) added, relaxed and ranked. In that search each took the lowest site that was left, and the earlier ones kept theirs, though DFT may have preferred other sites at each coverage. The best were also annealed from 450 K with a second learned potential. At each listed coverage DFT took a few steps from the best few of each search, and relaxed the lowest. A lower packing may exist.", "lower_forms": "In r²SCAN+rVV10, the search for a precursor's reactions on this layer found the layer with a hole 0.16 eV lower. DFT relaxed each such form, in which molecules or protons have moved. The energies below are the lowest forms', but the structures, their other properties and the run times are the first search's."}, "known_errors": ["This method's transition states missed our check against measurements: r²SCAN+rVV10 put 18 of 19, mostly of small molecules on silicon and metals, lower against the gas than experiments do, and was off by 0.38 eV on average (76% of their mean size, or 3.7 decades in a rate at 250 °C), and rev-vdW-DF2 by 0.30 eV (59%). A second check judged r²SCAN+rVV10's mean errors by pass marks that we fixed beforehand. Its measurements are mostly of small molecules, and its desorptions mostly of weakly bound ones, near 200 K. The 55 free-energy barriers to desorption from metals were 22% off, mostly too high, which passes, but is no better than guessing one value for all (rev-vdW-DF2 was 30% off, mostly too low, and misses). Without Au and Ag r²SCAN+rVV10's error is 32%, which would miss. The 31 on bare oxides and graphite were 18% off, which passes (rev-vdW-DF2 was 29% off, and misses). The 20 prefactors of desorption were 1.5 decades off, mostly too high, which only just passes, but is no better than guessing one value for all. The 16 free-energy barriers to a first reaction on metals were 26% off, mostly too low, which misses (rev-vdW-DF2 was 26% off, mostly too low, and misses). The 14 free-energy barriers to a layer's decomposition on metals were 51% off, mostly too high, which misses, and is no better than guessing one value for all (rev-vdW-DF2 was 50% off, and misses). The worst was four times too high, in a perfect layer that left its fragments no free site, and 3 more layers gave no value. The 10 chances that a precursor reacts at a collision were 4.2 decades off, too high in 8, which misses, and is no better than guessing one value for all (rev-vdW-DF2 was 4.0 decades off, too high in 8, and misses). About half of those references are our estimates from the dose that saturates a face, whereas the calculation is for its best site. The 12 chances that H₂ or CH₄ reacts at a collision with a metal were 1.6 decades off, too high in 12, which passes (rev-vdW-DF2 was 1.0 decades off, too high in 10, and passes). The 43 full layers' densities were 27% off, which misses. On metals the outcome was right for 42 of 43 molecules that react on heating, and 18 of 27 that leave whole, which misses. Another 5 of its slowest cases hadn't ended. No rate was checked for a precursor of Mo, Ru or Hf, on a native oxide, or for any precursor on a layer.", "Of 30 random early layers that were searched again, twice as hard and from another seed, 28 (nine on conductors) were compared in r²SCAN+rVV10, as the other two had since been given another form. The full layer's count changed in 10 (36%), by one molecule in seven and by two in three, so its density is rough. At the same coverage the mean energy of adding moved by 0.05 eV on average (4% of its mean size), either way. The first molecule's moved by over 0.1 eV in five, and by 0.69 eV (32%) at most.", "Every OH bridges two Zr, whereas half of those on the like face of HfO₂ are terminal, so the two differ in their sites as well as their cation.", "Every molecule takes one form, that of the first on the clean face, and counts only if it lies about as close to the face as that. Later reactions, such as further bonds to the face or cross-links, are left out, as are the barriers to adding each molecule. The cell holds a whole number of molecules, so the density comes in steps of 0.75 per nm². A real layer has disorder and gaps that so small a cell can't show.", "Energies are electronic ones, extrapolated to no smearing, with no zero-point, thermal or entropy terms and no spin–orbit coupling. They hold for this slab and coverage, and the slab's size wasn't varied for this case.", "These are calculated steps on ideal slabs, and no forecast of whether or where a film grows, even where the methods agree. A rule that we built on such steps called 22 of 50 published cases of selective deposition rightly (44%), where always saying “no selectivity” gets 25."], "coverages": {"about": "An energy of adding is the equation's, for each molecule that was added since the row before, and is negative where that is favourable. Heights are those of each molecule's top atom above the clean face's four highest heavy atoms. The hidden share and the widest opening (a circle's diameter) are of the molecules' van der Waals spheres, seen from straight above. The spacing is the mean distance to the nearest molecule's foot. Charges are Bader's, for each molecule's largest fragment. All but the energies are r²SCAN+rVV10's.", "in_order": [{"molecules": 0, "per_nm2": 0.0, "protons_on_the_face": {"O–H": 6}, "dipole_e_Å": -0.01, "levels_from_the_vacuum_eV": {"highest_filled": -6.53, "lowest_empty": -2.09}}, {"molecules": 1, "per_nm2": 0.8, "energy_of_adding_eV": {"r²SCAN+rVV10": -0.98, "rev-vdW-DF2": -0.8, "optB88-vdW": -0.98, "HSE06-D3(BJ)": -1.09, "ωB97M-V": -1.12}, "bonds_to_the_face": {"O–Zr": {"for_each_molecule": 2.0, "mean_Å": 2.21}}, "heights_Å": [3.9], "spacing_Å": 12.0, "hidden_share": 0.24, "widest_opening_Å": 7.9, "charge_e": -0.75, "protons_on_the_face": {"O–H": 5}, "dipole_e_Å": 0.36, "levels_from_the_vacuum_eV": {"highest_filled": -5.74, "lowest_empty": -2.17}}, {"molecules": 2, "per_nm2": 1.5, "bonds_to_the_face": {"O–Zr": {"for_each_molecule": 2.0, "mean_Å": 2.2}}, "heights_Å": [3.4, 4.0], "spacing_Å": 6.9, "hidden_share": 0.47, "widest_opening_Å": 6.1, "charge_e": -0.75, "protons_on_the_face": {"O–H": 4}, "dipole_e_Å": 0.61, "levels_from_the_vacuum_eV": {"highest_filled": -5.47, "lowest_empty": -1.94}}, {"molecules": 3, "per_nm2": 2.3, "bonds_to_the_face": {"O–Zr": {"for_each_molecule": 2.3, "mean_Å": 2.31}}, "heights_Å": [4.0, 4.0, 4.2], "spacing_Å": 6.7, "hidden_share": 0.65, "widest_opening_Å": 3.1, "charge_e": -0.78, "protons_on_the_face": {"O–H": 3}, "dipole_e_Å": 0.86, "levels_from_the_vacuum_eV": {"highest_filled": -5.18, "lowest_empty": -1.64}}, {"molecules": 4, "per_nm2": 3.0, "is": "the full layer", "bonds_to_the_face": {"O–Zr": {"for_each_molecule": 2.2, "mean_Å": 2.23}}, "heights_Å": [3.8, 3.9, 4.2, 4.3], "spacing_Å": 4.0, "hidden_share": 0.89, "widest_opening_Å": 1.4, "charge_e": -0.76, "protons_on_the_face": {"O–H": 2}, "dipole_e_Å": 0.9, "levels_from_the_vacuum_eV": {"highest_filled": -4.96, "lowest_empty": -1.75}}, {"molecules": 5, "per_nm2": 3.8, "is": "one more than the full layer", "bonds_to_the_face": {"O–Zr": {"for_each_molecule": 2.4, "mean_Å": 2.26}}, "heights_Å": [3.9, 3.9, 4.1, 4.2, 4.3], "spacing_Å": 3.3, "hidden_share": 0.96, "widest_opening_Å": 1.0, "charge_e": -0.77, "protons_on_the_face": {"O–H": 1}, "dipole_e_Å": 1.03, "levels_from_the_vacuum_eV": {"highest_filled": -4.69, "lowest_empty": -1.73}}]}, "full_layer": {"criterion": "By our own criterion the layer is full once further molecules would each gain over 1.0 eV less than the first, on average. That is, roughly and within bounds of our own, how much more weakly a molecule could bind and still be taken up and stay at 200 °C.", "molecules": 4, "per_nm2": 3.0, "count_by_each_method_among_the_listed_coverages": {"r²SCAN+rVV10": 4, "rev-vdW-DF2": 4, "optB88-vdW": 4, "HSE06-D3(BJ)": 4, "ωB97M-V": 4}}, "values": [{"quantity": "the energy of adding the first molecule", "eV": {"r²SCAN+rVV10": -0.98, "rev-vdW-DF2": -0.8, "optB88-vdW": -0.98, "HSE06-D3(BJ)": -1.09, "ωB97M-V": -1.12}, "agreement": "The slab's 5 methods with dispersion agree on the sign, and span 0.32 eV, or 33% of r²SCAN+rVV10's value."}, {"quantity": "the mean energy of adding a molecule, up to the full layer", "eV": {"r²SCAN+rVV10": -0.85, "rev-vdW-DF2": -0.68, "optB88-vdW": -0.91, "HSE06-D3(BJ)": -0.97, "ωB97M-V": -1.02}, "agreement": "The slab's 5 methods with dispersion agree on the sign, and span 0.34 eV, or 40% of r²SCAN+rVV10's value."}], "structure": {"about": "The full layer as r²SCAN+rVV10 relaxed it, in Å, without the hydrogens on carbon. The vacuum lies along +z.", "cell_in_the_plane": [[11.97, 0.0], [-4.98, 11.11]], "molecules": ["C -0.55 11.93 19.33; C -1.33 11.55 18.09; O -0.64 11.15 17.11; C -2.73 11.61 18.16; C -3.58 11.06 17.19; C -5.06 11.03 17.42; O -3.13 10.56 16.12", "C 11.26 3.83 19.28; C 10.35 3.50 18.12; O 10.70 3.96 17.00; C 9.23 2.69 18.34; C 8.29 2.32 17.37; C 7.46 1.10 17.62; O 8.12 2.93 16.27", "C 4.69 8.74 18.90; C 3.92 7.93 17.89; O 4.58 7.42 16.95; C 2.53 7.83 18.07; C 1.68 7.08 17.25; C 0.19 7.16 17.44; O 2.13 6.34 16.33", "C 4.12 4.28 18.73; C 5.20 4.37 17.68; O 5.04 3.71 16.64; C 6.30 5.23 17.96; C 7.03 5.99 17.09; C 8.16 6.84 17.58; O 6.77 6.12 15.81"], "atoms_of_the_face_that_they_are_bonded_to": "Zr 7.86 5.45 13.99; Zr 7.70 2.06 14.26; Zr -3.58 9.47 14.25; Zr 2.05 5.77 14.26; Zr 4.57 3.34 14.50; Zr -1.26 3.60 14.80; Zr 5.01 7.32 14.78; Zr -0.63 11.01 14.86"}, "run_times": ["search for a layer's packing with the learned potential PET-MAD and D3(BJ), 6 runs (140 to 210 atoms): 451 to 677 s each on 32 vCPUs (AMD EPYC, Intel Xeon).", "r²SCAN+rVV10 relaxation, with the learned potential PET-MAD choosing the steps, 3 runs (126 to 162 atoms): 24 to 155 s each on 16 vCPUs (AMD EPYC).", "r²SCAN+rVV10 single point, with a search for lower electronic states, 8 runs (126 to 186 atoms): 88 to 345 s each on 16 vCPUs (AMD EPYC).", "anneals by molecular dynamics, and relaxations with a learned potential, and not DFT, 5 runs (138 to 186 atoms): 155 to 176 s each on one shared H100.", "r²SCAN+rVV10 start of a relaxation, with the learned potential PET-MAD choosing the steps, 25 runs (138 to 186 atoms): 64 to 197 s each on 16 vCPUs (AMD EPYC).", "r²SCAN+rVV10 relaxation of a molecule in the DFT code, with the learned potential PET-MAD choosing the steps, 2 runs (3 to 15 atoms): 34 to 35 s each on 8 vCPUs (AMD EPYC).", "r²SCAN+rVV10 single point of a molecule in the DFT code, with a search for lower electronic states, 2 runs (3 to 15 atoms): 29 to 32 s each on 8 vCPUs (AMD EPYC).", "search for a layer's weakest molecule with the learned potential PET-MAD and D3(BJ) (182 atoms): 146 s on 16 vCPUs (AMD EPYC).", "rev-vdW-DF2 single point, with a search for lower electronic states, 7 runs (126 to 186 atoms): 48 to 90 s each on 16 vCPUs (AMD EPYC).", "optB88-vdW single point, with a search for lower electronic states, 7 runs (126 to 186 atoms): 42 to 143 s each on 16 vCPUs (AMD EPYC, Intel Xeon).", "HSE06-D3(BJ) single point, with a search for lower electronic states, 7 runs (126 to 186 atoms): 17 to 23 s each on one H200.", "ωB97M-V single point, with a search for lower electronic states, 7 runs (126 to 186 atoms): 39 to 58 s each on one H200.", "rev-vdW-DF2 single point of a molecule in the DFT code, with a search for lower electronic states, 2 runs (3 to 15 atoms): 19 to 20 s each on 8 vCPUs (AMD EPYC).", "optB88-vdW single point of a molecule in the DFT code, with a search for lower electronic states, 2 runs (3 to 15 atoms): 18 to 21 s each on 8 vCPUs (AMD EPYC).", "HSE06-D3(BJ) single point of a molecule in the DFT code, with a search for lower electronic states, 2 runs (3 to 15 atoms): 19 to 26 s each on 8 vCPUs (AMD EPYC).", "ωB97M-V single point of a molecule in the DFT code, with a search for lower electronic states, 2 runs (3 to 15 atoms): 58 to 61 s each on 8 vCPUs (AMD EPYC)."]}